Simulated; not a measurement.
{"formula": "TlTe", "space_group": "I4/mcm", "property": "Bader charges", "method": {"name": "r²SCAN+rVV10, with Bader's analysis of the density", "program": "our DFT code", "known_error": "In our tests on over 100 crystals, our DFT code's and VASP's mean charges of an element differed by 0.01 e in the median, and by about 0.3 e at most, in perchlorates, where our DFT code's match a calculation with all the electrons."}, "notes": ["Sites are numbered by element in the order of the structure's list, and are given only where an element's atoms differ by 0.05 e or more.", "A Bader charge is not an oxidation state: in a salt it's usually smaller, and in an alloy it also counts how the atoms share the space.", "Our own script averages the atoms' charges, and gives any maximum of the density on a bond between two like atoms of a non-metal or metalloid to those atoms.", "Electrons between the atoms, as in an electride, count as an atom's unless the density has a maximum there.", "The values leave out spin–orbit coupling."], "values": {"mean_charges_e": {"Tl": 0.43, "Te": -0.43}, "charges_of_unlike_sites_e": {"Te1": -0.47, "Te2": -0.04, "Te3": -0.6}, "mean_basin_volumes_Å3": {"Tl": 29.3, "Te": 35.9}}, "structure": {"cell": {"a": 13, "c": 6.171}, "sites": [["Tl", "16k", 0.0801, 0.2297, 0], ["Te", "4a", 0, 0, 0.25], ["Te", "4d", 0, 0.5, 0], ["Te", "8h", 0.1638, 0.6638, 0]], "relaxed_in": "r²SCAN+rVV10", "starting_structure": "a measured one from the Crystallography Open Database"}, "ground_state": {"method": "r²SCAN+rVV10", "program": "our DFT code", "energy_above_hull_meV_per_atom": 0, "magnetic_order": "none"}, "run_times": {"this_property": ["Our DFT code, r²SCAN+rVV10 single point with Bader charges (16 atoms, 180 k-points): 22 s on 16 vCPUs (AMD EPYC)."]}}